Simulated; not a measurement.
{"formula": "PbY2I2", "space_group": "R-3m", "property": "electric field gradients and quadrupole couplings", "method": {"name": "r²SCAN+rVV10", "program": "dft", "known_error": "In our tests on 74 crystals, 83 quadrupole couplings of various elements lay typically 10% from the measured ones, and within 25% four times in five, though small ones can be far off."}, "notes": ["The gradients are for atoms at rest. Vzz is the tensor's principal value of largest size. A coupling is the size of eQVzz/h, for the isotope's tabulated quadrupole moment Q (Stone, IAEA, INDC(NDS)-0833, 2021).", "Spin–orbit coupling is left out, which can move the gradients at and beside Pb and I. In our tests it moved some heavy elements' by next to nothing, and Bi's in Bi₂Se₃ by over half.", "We haven't compared a gradient at Pb with measurement, so the known error doesn't cover it.", "The remaining notes are on the crystal's structure and ground state.", "Without spin–orbit coupling, the gap in r²SCAN+rVV10 of a compound of Pb, Bi or Po can be far wider than the real one, as it is in PbTe and Bi₂Te₃.", "With spin–orbit coupling a gap in r²SCAN+rVV10 is usually too narrow, so it needn't be nearer the real one than the gap without."], "structure": {"cell": {"a": 4.389, "c": 31.817}, "sites": [["Pb", "3a", 0, 0, 0], ["Y", "6c", 0, 0, 0.3866], ["I", "6c", 0, 0, 0.2198]], "relaxed_in": "r²SCAN+rVV10", "starting_structure": "a calculated one, made by putting other elements into a structure from the Materials Project or the Crystallography Open Database and relaxing it with the learned potential PET-OMat"}, "values": {"sites": {"Pb": {"Vzz_1e21_V_per_m2": 0.63, "asymmetry": 0.0}, "Y": {"Vzz_1e21_V_per_m2": 0.46, "asymmetry": 0.0}, "I": {"Vzz_1e21_V_per_m2": -3.14, "asymmetry": 0.0, "Vzz_axis": "along c", "isotope": "127I", "quadrupole_coupling_size_MHz": 52.2, "highest_NQR_line_MHz": 15.7}}}, "ground_state": {"method": "r²SCAN+rVV10", "program": "dft", "energy_above_hull_meV_per_atom": 0, "magnetic_order": "none"}, "notes_on_the_results": {"notes": ["By Löwdin's projections, I's p orbital along the axis of Vzz holds 1.78 electrons, and the two across it 1.77 each on average. These counts move charge from anions to cations, so they compare only between sites with like neighbours, and to about 0.03 electron. In our tests an imbalance of under 0.2 electron followed the gradient poorly.", "The remaining notes are on the crystal's structure and ground state.", "Spin–orbit coupling takes the ground state's density of states at the Fermi level from 0.00 to 0.09 per eV per atom."]}, "run_times": {"this_property": ["r²SCAN+rVV10 single point with electric field gradients (5 atoms, 338 k-points): 15 s on 4 vCPUs (Intel Xeon).", "r²SCAN+rVV10 single point (5 atoms, 338 k-points): 17 s on 4 vCPUs (Intel Xeon).", "Together these used 2.1 vCPU-minutes."]}}